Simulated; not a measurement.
{"formula": "CuInO2", "space_group": "R-3m", "property": "the electronic and static permittivities, Born charges and optical vibrations at Γ", "method": {"name": "the dielectric response, starting from the crystal as relaxed in RPBE", "program": "our DFT code", "run_in": "RPBE", "as_run": ["Our DFT code calculated the response to a field and the vibrations at Γ by perturbation theory in RPBE, for the relaxed crystal."], "by_quantity": ["birefringence: RPBE, of the electrons alone, at long wavelengths; in size", "refractive index: RPBE, of the electrons alone, at long wavelengths"], "in_general": "Perturbation theory gives the electronic permittivity and, except in most magnets, the Born charges. Where it can't take the ground state's functional, another stands in. Harmonic vibrations give the ions' part. Against measurements, r²SCAN's electronic permittivity was typically 5% off (HSE06's 2%), at worst 31% high or 66% low, and the top frequency 3%. Across 120 crystals, r²SCAN's static permittivity was typically 4% off below 20, and 21% above. Our DFT code gives the electrons' response and force constants. A repeat uses VASP. Our own scripts take slopes where runs give only forces or Berry phases, impose symmetry and sum rules, find the modes, and apply Gonze and Lee's formulas.", "caveats": ["In our tests r²SCAN's ε∞ was 7% above measurement in GaAs, but 29% in Cu₂O, whose band edge has d states."]}, "notes": ["Our DFT code calculated the response to a field and the vibrations at Γ by perturbation theory in RPBE, for the relaxed crystal."], "caution": "Some of these results are doubtful; see the notes after them.", "structure": {"cell": {"a": 3.395, "c": 17.639}, "sites": [["Cu", "3a", 0, 0, 0], ["In", "3b", 0, 0, 0.5], ["O", "6c", 0, 0, 0.1059]], "relaxed_in": "RPBE", "starting_structure": "a measured one from the Crystallography Open Database"}, "values": {"electronic_permittivity": 5.57, "static_permittivity": 9.5, "refractive_index": 2.361, "birefringence": 0.166, "lowest_optical_vibration_at_Γ_in_cm⁻¹": 118, "highest_vibration_at_Γ_without_the_longitudinal_shift_in_cm⁻¹": 603, "highest_vibration_at_Γ_with_the_longitudinal_shift_in_cm⁻¹": 639}, "notes_on_the_results": {"notes": ["Electronic permittivity ε∞, with the ions held: 5.83 in the plane of a and b and 5.06 along c, with a mean of 5.57. Well below the gap and above the vibrations, the mean gives a refractive index of 2.361, and the birefringence is 0.166, with the lower index for a field along c. In RPBE, whose gaps are usually too narrow, the least direct gap is only 0.52 eV, so the index and the figures that follow from it may be too large. In our tests r²SCAN's ε∞ was 7% above measurement in GaAs, but 29% in Cu₂O, whose band edge has d states.", "Born charges in e, as means over directions: Cu +0.62 (principal values +0.15, +0.15 and +1.56), In +3.26 (principal values +2.65, +3.57 and +3.57), O −1.94.", "Static permittivity, with the ions free and the cell held: 10.6 in the plane of a and b and 7.46 along c, with a mean of 9.55. Of the 3.97 that the ions add to the mean, 2.62 comes from the vibration at 336 cm⁻¹ (kinetic energy 84% O and 13% In), 0.55 from that at 118 cm⁻¹ (67% Cu and 32% In) and 0.55 from that at 554 cm⁻¹ (77% O and 22% Cu). The polar vibrations' mean frequency, weighted by what each adds and taken over inverse squares, is 241 cm⁻¹.", "Optical vibrations at Γ, without the longitudinal shift, in cm⁻¹: 118* (×2), 249*, 311 (×2), 336* (×2), 554*, 603. Those marked * are infrared-active. The lowest one's kinetic energy is 67% Cu and 32% In, and the highest one's 100% O. With the field that a long polar wave brings, the highest frequency in any direction is 639 cm⁻¹, and that vibration's kinetic energy is 81% O and 16% Cu."], "on_the_method": {"caveats": ["In RPBE, whose gaps are usually too narrow, the least direct gap is only 0.52 eV, so the index and the figures that follow from it may be too large."]}}, "run_times": {"this_calculation": ["Our DFT code, RPBE DFPT Γ-point phonons, permittivity and Born charges with their ground state (4 atoms, 784 k-points, 784-point k-mesh for the field's response in a reduced basis): 46 s on 16 vCPUs (AMD EPYC)."]}}